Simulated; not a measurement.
{"formula": "InAlN2", "space_group": "Pmc2_1", "property": "core-level binding energy in X-ray photoemission", "of": {"line": "In 3d5/2"}, "method": {"name": "HSE06 without the valence electrons' spin–orbit coupling, with a core electron taken out of one atom in a supercell of 64 atoms, and the valence electrons relaxed (ΔSCF)", "program": "dft", "known_error": "In our tests without moments, this calculation in HSE06 put 15 measured lines of elements past Ti too low by 0.4 to 2.8 eV, so only differences between one element's crystals should be set against measurements."}, "notes": ["The hole leaves the supercell charged. The DFT code adds 0.40 eV for its periodic images, with the electrons' permittivity of 5.4 to 5.6 that it gives in r²SCAN.", "Counted from the valence band's top, an energy tells as much of that top as of the atom's charge, and a spectrum that is counted from the Fermi level would lie higher.", "The energies are the calculation's own, with no measured line to set their scale. In the supercell, the DFT code's search for a lower state of the electrons was off. Satellites, vibrations and surfaces are left out.", "The remaining notes are on the crystal's structure and ground state.", "The gap in r²SCAN is typically 20 to 30% too narrow, by our tests."], "structure": {"cell": {"a": 3.294, "b": 5.771, "c": 5.372}, "sites": [["In", "2a", 0, 0.176, 0], ["Al", "2b", 0.5, 0.3394, 0.4984], ["N", "2a", 0, 0.1893, 0.5937], ["N", "2b", 0.5, 0.3659, 0.1484]], "relaxed_in": "r²SCAN", "starting_structure": "an ordered model of a disordered alloy, made by putting other elements into a structure from the Materials Project or the Crystallography Open Database and relaxing it with the learned potential PET-OMat"}, "values": {"binding_energy_from_the_valence_band_top_eV": 439.98, "counted_from": "the valence band's top"}, "ground_state": {"method": "r²SCAN", "program": "dft", "energy_above_hull_meV_per_atom": 39, "magnetic_order": "none"}, "notes_on_the_results": {"notes": ["The same calculation in plain r²SCAN gives 442.86 eV. Part of that difference is the core's own, and alike in all of the element's crystals.", "The remaining notes are on the crystal's structure and ground state.", "Another structure of this formula, one from the Materials Project in space group Pna2_1, lies 26 meV per atom below the crystal."]}, "run_times": {"this_property": ["HSE06 single point (8 atoms, 64 k-points): 12 s on 16 vCPUs (AMD EPYC).", "r²SCAN DFPT permittivity and Born charges with their ground state (8 atoms, 168 k-points, 832-point k-mesh for the density and further k-points of its own for the field's response): 36 s on 16 vCPUs (AMD EPYC).", "pydefect, image-charge correction: 2 s on 4 vCPUs (AMD EPYC).", "HSE06 ΔSCF core-level binding energy from a ground state and a spin-polarised core-hole run (64 atoms, 2×2×2 k-mesh): 9.8 min on 32 vCPUs (AMD EPYC).", "r²SCAN single point (8 atoms, 64 k-points): 5 s on 4 vCPUs (AMD EPYC).", "r²SCAN ΔSCF core-level binding energy from a ground state and a spin-polarised core-hole run (64 atoms, 2×2×2 k-mesh): 48 s on 16 vCPUs (AMD EPYC).", "Together these used 5.7 vCPU-hours."]}}